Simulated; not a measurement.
{"formula": "Mg2Ag8Al", "space_group": "Immm", "property": "Bader charges", "method": {"name": "r²SCAN, with Bader's analysis of the density", "program": "our DFT code", "known_error": "In our tests on over 100 crystals, our DFT code's and VASP's mean charges of an element differed by 0.01 e in the median, and by about 0.3 e at most, in perchlorates, where our DFT code's match a calculation with all the electrons."}, "notes": ["Sites are numbered by element in the order of the structure's list, and are given only where an element's atoms differ by 0.05 e or more.", "A Bader charge is not an oxidation state: in a salt it's usually smaller, and in an alloy it also counts how the atoms share the space.", "Our own script averages the atoms' charges, and gives any maximum of the density on a bond between two like atoms of a non-metal or metalloid to those atoms.", "Electrons between the atoms, as in an electride, count as an atom's unless the density has a maximum there."], "values": {"mean_charges_e": {"Mg": 1.57, "Ag": -0.56, "Al": 1.36}, "charges_of_unlike_sites_e": {"Ag1": -0.38, "Ag2": -0.39, "Ag3": -0.74}, "mean_basin_volumes_Å3": {"Mg": 6.2, "Ag": 21.6, "Al": 9.8}}, "structure": {"cell": {"a": 4.558, "b": 6.469, "c": 13.21}, "sites": [["Mg", "4i", 0, 0, 0.196], ["Ag", "4g", 0, 0.2272, 0], ["Ag", "4j", 0.5, 0, 0.3288], ["Ag", "8l", 0, 0.2827, 0.3636], ["Al", "2c", 0.5, 0.5, 0]], "relaxed_in": "r²SCAN", "starting_structure": "a calculated one from the Alexandria database"}, "ground_state": {"method": "r²SCAN", "program": "our DFT code", "energy_above_hull_meV_per_atom": 62, "magnetic_order": "none"}, "run_times": {"this_property": ["Our DFT code, r²SCAN single point with Bader charges (11 atoms, 480 k-points): 93 s on 4 vCPUs (Intel Xeon)."]}}